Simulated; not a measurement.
{"formula": "Na3Cd2AsO6", "space_group": "C2/m", "property": "point defect", "of": {"defect": "Na vacancy", "site": ["Na", "4g", 0, 0.3356, 0]}, "method": {"name": "HSE06 supercell at one k-point, with the atoms held where r²SCAN left them after a search in PBEsol, and corrected for its size", "program": "VASP 6.6.1, with our DFT code for the band gap and the permittivities, and pydefect 0.10.1 for the correction", "known_error": "This sort of defect wasn't checked systematically, but donors' levels deeper than 0.1 eV were 0.3 eV from measured ones on average, and anion vacancies' 0.5 eV; it binds localised holes less deeply than our study in r²SCAN, by up to 2 eV in the widest gaps."}, "notes": ["Charges from +1 to −1 were calculated, in a supercell of 72 atoms whose images lie 9.6 Å apart. There, at one mean-value k-point, away from Γ, VASP relaxed eleven defect structures with PBEsol, and then, with r²SCAN, the best at each charge that the defect held. A relaxation stops, often at its first step in the second functional, once it is predicted to gain under 4 meV more in the first or 8 meV in the second, and that gain is counted. One that runs out of steps may have up to 50 meV left. The size correction (after Kumagai and Oba) uses a static permittivity of 8.1 to 16.6 by axis. Of two sites it is on the one that is lowest at a charge of −1, by 0.01 eV in PBEsol. Its other charges were started only there, and on another site its levels may differ.", "The remaining notes are on the crystal's structure and ground state.", "The gap of an oxide of Zn, Cd, In or tetravalent Sn in r²SCAN is often half the real one."], "caution": "Some of these results are doubtful; see the notes after them.", "structure": {"cell": {"a": 5.585, "b": 9.633, "c": 5.664, "beta": 110.02}, "sites": [["Na", "2a", 0, 0, 0], ["Na", "4g", 0, 0.3356, 0], ["Cd", "4h", 0, 0.1672, 0.5], ["As", "2d", 0, 0.5, 0.5], ["O", "4i", 0.2926, 0, 0.6979], ["O", "8j", 0.2076, 0.3612, 0.7089]], "relaxed_in": "r²SCAN", "starting_structure": "a calculated one from the Open Quantum Materials Database"}, "values": {"host_band_gap_eV": 2.97, "stable_charges": [0, -1], "further_charges_may_be_stable": true, "transition_levels": [{"charges": "0/-1", "above_valence_band_eV": null, "below_conduction_band_eV": null}]}, "ground_state": {"method": "r²SCAN", "program": "our DFT code", "energy_above_hull_meV_per_atom": 96, "magnetic_order": "none"}, "notes_on_the_results": {"notes": ["VASP then ran HSE06 on two of the defect's structures and on the perfect cell, with the atoms held. Those are the states that were stable in r²SCAN or might become so, and the hybrid hasn't tested any other charge. The valence-band top is the perfect cell's highest level, moved by r²SCAN's step from its k-point to the true top, and the gap of 3.0 eV is HSE06's by our DFT code.", "As the Fermi level rises through the gap, the defect's charge goes from 0 to −1. (0/−1) isn't settled: at a charge of 0, the study in r²SCAN, with self-interaction taken out, traps its hole, and the hybrid binds it less than that study does, and by under 0.6 eV if at all, on a structure from that study. It isn't known whether the defect can turn positive.", "Counting from the valence-band top, the study from r²SCAN's energies, in the same gap, has (0/−1) at 0.85 eV. That study's energy at a charge of 0 isn't plain r²SCAN's, whose self-interaction tends to spread a carrier. The trapped hole's energy is taken from its orbital, as calculated in the same structure without that carrier.", "At a charge of −1, its 6 nearest O (at first 2.33 to 2.67 Å away) move about 0.05 Å outwards.", "With self-interaction taken out, the study in r²SCAN traps a hole 0.85 eV from the valence-band top, at a charge of 0. Methods can differ by half an eV or more on such a carrier, even on one structure.", "These further numbers aren't settled. A state at a charge of 0 isn't counted, since a carrier is bound less than in r²SCAN with its self-interaction taken out. If it is counted, then by HSE06's own states, at 0 and −1, (0/−1) lies 0.43 eV above the valence-band top. The energy of so spread a hole depends on the cell. At its one k-point, the perfect crystal's highest filled level lies 0.09 eV below the valence-band top, and the hole gains up to 0.15 eV by exchange with itself.", "No starting structure put a second hole into the first one's distortion, so a state with two may lie lower than any here, which would deepen its level or add one.", "HSE06 often makes so wide a gap too narrow, by a few tenths of an eV or, in the widest, by over 2 eV, so levels may lie further from one edge or both than is given, and one just inside the true gap may be missed."]}, "run_times": {"this_property": ["Our DFT code, r²SCAN single point (12 atoms, 4×4×4 k-mesh): 8 s on 4 vCPUs (Intel Xeon).", "Our DFT code, HSE06 single point with band energies (12 atoms, 4×4×4 k-mesh, bands at 2 k-points): 63 s on 16 vCPUs (Intel Xeon).", "Our DFT code, r²SCAN single point with band energies (12 atoms, 135 k-points, bands at 4 k-points): 12 s on 4 vCPUs (Intel Xeon).", "Our DFT code, r²SCAN DFPT Γ-point phonons, permittivity and Born charges with their ground state (12 atoms, 96 k-points, further k-points of its own for the field's response): 64 s on 16 vCPUs (Intel Xeon).", "pydefect, finite-size charge corrections, 18 runs: 2 to 5 s each on 4 vCPUs (AMD EPYC), summing to 50 s.", "Its runs, timed or not, include those on the perfect crystal, and the semilocal search for the defect's structures."]}}